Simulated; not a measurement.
{"formula": "TaNb(PO4)3", "space_group": "R3c", "property": "infrared spectrum", "method": {"name": "r²SCAN, from the harmonic vibrations at Γ and the Born charges, with those charges from Berry phases, and with the electronic permittivity in HSE06", "program": "dft", "known_error": "In our tests of r²SCAN on 200 measured infrared and Raman lines of 41 crystals, half of the frequencies were within 1.6% and nine in ten within 7%, soft ones worst, but no intensity was compared with a measurement; none of those tests was on a magnet."}, "notes": ["In our tests HSE06's electronic permittivity was 5% below the measured one in MnO, and 7 to 25% below PBEsol+U's in four oxides.", "By symmetry, the optical modes are 16A1 + 33E, seen in both Raman and infrared spectra; and 17A2, seen in neither.", "Only a few kinds of bond are examined in naming a mode's motion, so it may also stretch others.", "The lines are at their harmonic, transverse frequencies, and a negative one is imaginary. Stability away from Γ wasn't calculated. Intensities are areas, averaged over directions and for a mole of the formula as it's written. A relative one has the largest as 100, and is null where symmetry forbids the line. Brackets give the direction of the field that is absorbed. Only the main shares of the kinetic energy are given.", "The values leave out spin–orbit coupling.", "The remaining notes are on the crystal's structure and ground state.", "r²SCAN can choose the wrong magnetic order, or give one to a crystal that really has none."], "caution": "Some of these results are doubtful; see the notes after them.", "values": {"infrared_active_lines": 49, "strongest_line_cm-1": null, "as_calculated_for_the_unstable_structure": {"strongest_line_cm-1": 942, "its_intensity_km_per_mol": 5614, "total_intensity_km_per_mol": 26133, "highest_polar_longitudinal_frequency_cm-1": 1240, "lines": [{"frequency_cm-1": -269, "symmetry": "E (⊥ c)", "relative_intensity": 0, "raman_active": true, "kinetic_energy": "O 98%"}, {"frequency_cm-1": 52, "symmetry": "E (⊥ c)", "relative_intensity": 0, "raman_active": true, "kinetic_energy": "O 82%", "motion": "turns PO₄ groups"}, {"frequency_cm-1": 64, "symmetry": "A2", "relative_intensity": null, "raman_active": false, "kinetic_energy": "O 97%", "motion": "turns PO₄ groups"}, {"frequency_cm-1": 104, "symmetry": "E (⊥ c)", "relative_intensity": 3, "raman_active": true, "kinetic_energy": "O 76%"}, {"frequency_cm-1": 108, "symmetry": "A1 (∥ c)", "relative_intensity": 0, "raman_active": true, "kinetic_energy": "O 38%, Ta 29%, Nb 29%"}, {"frequency_cm-1": 128, "symmetry": "E (⊥ c)", "relative_intensity": 0, "raman_active": true, "kinetic_energy": "O 69%, Ta 21%"}, {"frequency_cm-1": 128, "symmetry": "A2", "relative_intensity": null, "raman_active": false, "kinetic_energy": "Ta 46%, O 28%, P 17%"}, {"frequency_cm-1": 136, "symmetry": "E (⊥ c)", "relative_intensity": 2, "raman_active": true, "kinetic_energy": "Ta 37%, O 34%, P 15%"}, {"frequency_cm-1": 147, "symmetry": "A1 (∥ c)", "relative_intensity": 0, "raman_active": true, "kinetic_energy": "O 72%, P 18%", "motion": "shifts PO₄ groups"}, {"frequency_cm-1": 147, "symmetry": "E (⊥ c)", "relative_intensity": 0, "raman_active": true, "kinetic_energy": "O 67%, P 25%", "motion": "shifts PO₄ groups"}, {"frequency_cm-1": 162, "symmetry": "A1 (∥ c)", "relative_intensity": 0, "raman_active": true, "kinetic_energy": "O 75%, P 18%", "motion": "shifts PO₄ groups"}, {"frequency_cm-1": 163, "symmetry": "A2", "relative_intensity": null, "raman_active": false, "kinetic_energy": "O 68%, Nb 25%", "motion": "turns PO₄ groups"}, {"frequency_cm-1": 164, "symmetry": "E (⊥ c)", "relative_intensity": 0, "raman_active": true, "kinetic_energy": "O 33%, Nb 31%, Ta 21%"}, {"frequency_cm-1": 176, "symmetry": "A1 (∥ c)", "relative_intensity": 0, "raman_active": true, "kinetic_energy": "O 92%", "motion": "turns PO₄ groups"}, {"frequency_cm-1": 194, "symmetry": "A2", "relative_intensity": null, "raman_active": false, "kinetic_energy": "O 73%", "motion": "shifts PO₄ groups"}, {"frequency_cm-1": 197, "symmetry": "E (⊥ c)", "relative_intensity": 5, "raman_active": true, "kinetic_energy": "O 80%", "motion": "turns PO₄ groups"}, {"frequency_cm-1": 218, "symmetry": "E (⊥ c)", "relative_intensity": 5, "raman_active": true, "kinetic_energy": "O 78%"}, {"frequency_cm-1": 235, "symmetry": "E (⊥ c)", "relative_intensity": 3, "raman_active": true, "kinetic_energy": "O 80%", "motion": "turns PO₄ groups"}, {"frequency_cm-1": 236, "symmetry": "A2", "relative_intensity": null, "raman_active": false, "kinetic_energy": "O 69%, Ta 23%"}, {"frequency_cm-1": 238, "symmetry": "A1 (∥ c)", "relative_intensity": 11, "raman_active": true, "kinetic_energy": "O 74%"}, {"frequency_cm-1": 247, "symmetry": "A2", "relative_intensity": null, "raman_active": false, "kinetic_energy": "O 50%, Nb 44%"}, {"frequency_cm-1": 251, "symmetry": "E (⊥ c)", "relative_intensity": 2, "raman_active": true, "kinetic_energy": "O 80%, Ta 16%", "motion": "turns PO₄ groups"}, {"frequency_cm-1": 281, "symmetry": "E (⊥ c)", "relative_intensity": 3, "raman_active": true, "kinetic_energy": "O 58%, Nb 37%"}, {"frequency_cm-1": 298, "symmetry": "E (⊥ c)", "relative_intensity": 46, "raman_active": true, "kinetic_energy": "O 68%, Nb 20%"}, {"frequency_cm-1": 300, "symmetry": "A1 (∥ c)", "relative_intensity": 0, "raman_active": true, "kinetic_energy": "O 74%, Nb 19%"}, {"frequency_cm-1": 306, "symmetry": "A2", "relative_intensity": null, "raman_active": false, "kinetic_energy": "O 73%", "motion": "shifts PO₄ groups"}, {"frequency_cm-1": 316, "symmetry": "E (⊥ c)", "relative_intensity": 0, "raman_active": true, "kinetic_energy": "O 88%"}, {"frequency_cm-1": 318, "symmetry": "A1 (∥ c)", "relative_intensity": 21, "raman_active": true, "kinetic_energy": "O 87%"}, {"frequency_cm-1": 354, "symmetry": "E (⊥ c)", "relative_intensity": 0, "raman_active": true, "kinetic_energy": "O 80%"}, {"frequency_cm-1": 369, "symmetry": "E (⊥ c)", "relative_intensity": 12, "raman_active": true, "kinetic_energy": "O 95%", "motion": "bends PO₄ groups"}, {"frequency_cm-1": 369, "symmetry": "A2", "relative_intensity": null, "raman_active": false, "kinetic_energy": "O 86%", "motion": "shifts PO₄ groups"}, {"frequency_cm-1": 404, "symmetry": "E (⊥ c)", "relative_intensity": 0, "raman_active": true, "kinetic_energy": "O 95%", "motion": "bends PO₄ groups"}, {"frequency_cm-1": 409, "symmetry": "A1 (∥ c)", "relative_intensity": 0, "raman_active": true, "kinetic_energy": "O 95%", "motion": "bends PO₄ groups"}, {"frequency_cm-1": 410, "symmetry": "E (⊥ c)", "relative_intensity": 0, "raman_active": true, "kinetic_energy": "O 94%", "motion": "bends PO₄ groups"}, {"frequency_cm-1": 430, "symmetry": "A2", "relative_intensity": null, "raman_active": false, "kinetic_energy": "O 89%", "motion": "bends PO₄ groups"}, {"frequency_cm-1": 433, "symmetry": "E (⊥ c)", "relative_intensity": 0, "raman_active": true, "kinetic_energy": "O 95%", "motion": "bends PO₄ groups"}, {"frequency_cm-1": 436, "symmetry": "A1 (∥ c)", "relative_intensity": 0, "raman_active": true, "kinetic_energy": "O 99%", "motion": "bends PO₄ groups"}, {"frequency_cm-1": 438, "symmetry": "A2", "relative_intensity": null, "raman_active": false, "kinetic_energy": "O 97%", "motion": "bends PO₄ groups"}, {"frequency_cm-1": 544, "symmetry": "E (⊥ c)", "relative_intensity": 0, "raman_active": true, "kinetic_energy": "O 50%, P 48%", "motion": "bends PO₄ groups"}, {"frequency_cm-1": 554, "symmetry": "A1 (∥ c)", "relative_intensity": 0, "raman_active": true, "kinetic_energy": "O 49%, P 43%", "motion": "bends PO₄ groups"}, {"frequency_cm-1": 555, "symmetry": "E (⊥ c)", "relative_intensity": 0, "raman_active": true, "kinetic_energy": "P 50%, O 50%", "motion": "bends PO₄ groups"}, {"frequency_cm-1": 566, "symmetry": "A2", "relative_intensity": null, "raman_active": false, "kinetic_energy": "O 57%, P 43%", "motion": "bends PO₄ groups"}, {"frequency_cm-1": 575, "symmetry": "E (⊥ c)", "relative_intensity": 0, "raman_active": true, "kinetic_energy": "O 55%, P 38%", "motion": "bends PO₄ groups"}, {"frequency_cm-1": 589, "symmetry": "A2", "relative_intensity": null, "raman_active": false, "kinetic_energy": "O 50%, P 50%", "motion": "bends PO₄ groups"}, {"frequency_cm-1": 589, "symmetry": "A1 (∥ c)", "relative_intensity": 0, "raman_active": true, "kinetic_energy": "O 57%, P 36%", "motion": "bends PO₄ groups"}, {"frequency_cm-1": 591, "symmetry": "E (⊥ c)", "relative_intensity": 0, "raman_active": true, "kinetic_energy": "O 57%, P 35%", "motion": "bends PO₄ groups"}, {"frequency_cm-1": 617, "symmetry": "E (⊥ c)", "relative_intensity": 0, "raman_active": true, "kinetic_energy": "O 64%, P 34%", "motion": "bends PO₄ groups"}, {"frequency_cm-1": 628, "symmetry": "A1 (∥ c)", "relative_intensity": 7, "raman_active": true, "kinetic_energy": "O 58%, P 42%", "motion": "bends PO₄ groups"}, {"frequency_cm-1": 654, "symmetry": "E (⊥ c)", "relative_intensity": 0, "raman_active": true, "kinetic_energy": "O 64%, P 31%", "motion": "bends PO₄ groups"}, {"frequency_cm-1": 656, "symmetry": "A2", "relative_intensity": null, "raman_active": false, "kinetic_energy": "O 66%, P 29%", "motion": "bends PO₄ groups"}, {"frequency_cm-1": 911, "symmetry": "E (⊥ c)", "relative_intensity": 2, "raman_active": true, "kinetic_energy": "O 59%, P 41%", "motion": "stretches P–O antisymmetrically"}, {"frequency_cm-1": 935, "symmetry": "E (⊥ c)", "relative_intensity": 44, "raman_active": true, "kinetic_energy": "O 62%, P 38%", "motion": "stretches P–O antisymmetrically"}, {"frequency_cm-1": 942, "symmetry": "E (⊥ c)", "relative_intensity": 100, "raman_active": true, "kinetic_energy": "O 63%, P 37%", "motion": "stretches P–O antisymmetrically"}, {"frequency_cm-1": 951, "symmetry": "A1 (∥ c)", "relative_intensity": 51, "raman_active": true, "kinetic_energy": "O 65%, P 35%", "motion": "stretches P–O antisymmetrically"}, {"frequency_cm-1": 964, "symmetry": "E (⊥ c)", "relative_intensity": 0, "raman_active": true, "kinetic_energy": "O 71%, P 29%", "motion": "stretches P–O antisymmetrically"}, {"frequency_cm-1": 1002, "symmetry": "A2", "relative_intensity": null, "raman_active": false, "kinetic_energy": "O 67%, P 32%", "motion": "stretches P–O antisymmetrically"}, {"frequency_cm-1": 1020, "symmetry": "E (⊥ c)", "relative_intensity": 20, "raman_active": true, "kinetic_energy": "O 68%, P 32%", "motion": "stretches P–O antisymmetrically"}, {"frequency_cm-1": 1060, "symmetry": "A1 (∥ c)", "relative_intensity": 42, "raman_active": true, "kinetic_energy": "O 59%, P 41%", "motion": "stretches P–O antisymmetrically"}, {"frequency_cm-1": 1074, "symmetry": "E (⊥ c)", "relative_intensity": 68, "raman_active": true, "kinetic_energy": "O 65%, P 34%", "motion": "stretches P–O antisymmetrically"}, {"frequency_cm-1": 1088, "symmetry": "E (⊥ c)", "relative_intensity": 8, "raman_active": true, "kinetic_energy": "O 91%", "motion": "stretches P–O"}, {"frequency_cm-1": 1092, "symmetry": "A2", "relative_intensity": null, "raman_active": false, "kinetic_energy": "O 94%", "motion": "stretches P–O"}, {"frequency_cm-1": 1093, "symmetry": "E (⊥ c)", "relative_intensity": 4, "raman_active": true, "kinetic_energy": "O 95%", "motion": "stretches P–O"}, {"frequency_cm-1": 1118, "symmetry": "A1 (∥ c)", "relative_intensity": 0, "raman_active": true, "kinetic_energy": "O 99%", "motion": "stretches P–O symmetrically"}, {"frequency_cm-1": 1175, "symmetry": "A2", "relative_intensity": null, "raman_active": false, "kinetic_energy": "O 71%, P 29%", "motion": "stretches P–O antisymmetrically"}, {"frequency_cm-1": 1177, "symmetry": "A1 (∥ c)", "relative_intensity": 0, "raman_active": true, "kinetic_energy": "O 72%, P 28%", "motion": "stretches P–O antisymmetrically"}, {"frequency_cm-1": 1235, "symmetry": "A2", "relative_intensity": null, "raman_active": false, "kinetic_energy": "O 65%, P 35%", "motion": "stretches P–O antisymmetrically"}]}}, "structure": {"cell": {"a": 8.797, "c": 21.93}, "sites": [["Ta", "6a", 0, 0, -0.001], ["Nb", "6a", 0, 0, 0.2165], ["P", "18b", 0.0052, 0.287, 0.108], ["O", "18b", 0.021, 0.2028, 0.7663], ["O", "18b", 0.0328, 0.1969, 0.0521], ["O", "18b", 0.1521, 0.4666, 0.832], ["O", "18b", 0.1725, 0.4686, 0.1149]], "relaxed_in": "r²SCAN", "starting_structure": "a guess, made by putting other elements into another crystal's structure, and relaxing or resizing it with learned potentials"}, "ground_state": {"method": "r²SCAN", "program": "dft", "energy_above_hull_meV_per_atom": 0, "magnetic_order": "ferromagnetic", "kind_of_order_is_decided_in_this_method": false}, "notes_on_the_results": {"notes": ["No line or strength counts as a value, since the structure is unstable.", "The Born charges, as means over directions and each element's atoms, are 7.24 for Ta, 5.58 for Nb, 4.71 for P and −2.24 for O. A line's dipole needn't follow from the mean Born charges, since their principal values run from 3.20 to 5.65 for P and from −5.25 to −0.77 for O.", "An imaginary frequency means that in r²SCAN the crystal would distort along that vibration. Moving the atoms along the vibration at 269i cm⁻¹ would lower the space group to Cc, or further, depending on how its components are combined.", "The remaining notes are on the crystal's structure and ground state.", "The magnetic order is undecided, since the lowest states are too close to rank with confidence.", "The gap depends on the order: in r²SCAN and on the same k-points, another state, with opposed spins and no net moment, has a gap that is 0.10 eV wider.", "Without a U, the gap in r²SCAN of a compound with moments on an open d shell can be several times too narrow."]}, "run_times": {"this_property": ["r²SCAN finite-difference Γ-point phonons with their ground state (34 atoms, 108 k-points, spin-polarised): 35 min on 16 vCPUs (AMD EPYC).", "r²SCAN single point with Berry-phase polarisation, 35 runs (34 atoms, 5×5×5 k-mesh, spin-polarised): 53 s to 5.9 min each on 16 vCPUs (Intel Xeon), summing to 2.0 h.", "HSE06 single point (34 atoms, 16 k-points, spin-polarised): 4.1 min on 16 vCPUs (Intel Xeon).", "HSE06 DFPT permittivity and Born charges with their ground state (34 atoms, 16 k-points, further k-points of its own for the field's response, spin-polarised): 8.3 min on 32 vCPUs (Intel Xeon).", "Together these used 47 vCPU-hours."]}}